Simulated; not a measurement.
{"formula": "CaAl6", "space_group": "P4/nbm", "property": "plasma frequency and Fermi velocity", "method": {"name": "r²SCAN", "program": "The DFT code and BoltzTraP2 26.3.1", "known_error": "In our tests on 28 metals, its plasma frequencies missed the measured ones by 13% in the median and were mostly too high, most of all in the magnets Fe and FeSn, at 1.7 and 2.6 times the measured."}, "notes": ["BoltzTraP2 interpolated the bands from 1230 irreducible k-points. The sums over the Fermi surface are at 300 K, without spin–orbit coupling. The plasma frequency is Drude's, unscreened. All electrons are taken to have one mean free path λ, which isn't calculated. Correlations that make electrons heavier are left out."], "structure": {"origin_choice": 2, "cell": {"a": 5.901, "c": 8}, "sites": [["Ca", "2c", 0.75, 0.25, 0], ["Al", "4g", 0.25, 0.25, 0.1625], ["Al", "8m", 0.0735, 0.9265, 0.3569]], "relaxed_in": "r²SCAN", "starting_structure": "a calculated one from the Alexandria database"}, "values": {"plasma_frequency_eV": 5.03, "rms_fermi_velocity_1e5_m_per_s": 8.06, "resistivity_times_mean_free_path_1e-16_ohm_m2": 16.8, "lowest_plasma_frequency_eV": 3.08, "highest_plasma_frequency_eV": 5.76, "resistivity_times_mean_free_path_along_best_axis_1e-16_ohm_m2": 13.1, "resistivity_times_mean_free_path_along_worst_axis_1e-16_ohm_m2": 38.5}, "ground_state": {"method": "r²SCAN", "program": "dft", "energy_above_hull_meV_per_atom": 77, "magnetic_order": "none"}, "notes_on_the_results": {"notes": ["The plasma frequency is 5.76 eV in the ab plane and 3.08 along c, with a root mean square of 5.03. On their own k-mesh, these sums have 0.30 states per eV and atom at the Fermi level.", "The resistivity times λ is 13.1 × 10⁻¹⁶ Ω m² in the ab plane and 38.5 along c, with a harmonic mean of 16.8."]}, "run_times": {"this_property": ["r²SCAN single point with band energies (14 atoms, 150 k-points, bands at 39 k-points): 11 s on 4 vCPUs (Intel Xeon).", "r²SCAN single point with band energies, 8 runs (14 atoms, 150 k-points): from 6 s (bands at 84 k-points) to 24 s (bands at 1,230 k-points) on 16 vCPUs (AMD EPYC), summing to 99 s.", "BoltzTraP2, band interpolation and Boltzmann transport, 5 runs (14 atoms, 9 bands): from 8 s (39 irreducible k-points) to 19 s (1,230 irreducible k-points) on 4 vCPUs (AMD EPYC), summing to 57 s.", "Together these used 31 vCPU-minutes."]}}